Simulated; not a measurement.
{"pair": "Li–Os", "atomic_numbers": [3, 76], "series": ["Short-range repulsion between Li and another atom", "Short-range repulsion between Os and another atom"], "about": "The energy of two neutral atoms as they're pushed together, over that of the separate atoms in the same method. It sets how an ion scatters and slows in plasma etching, sputtering and implantation. Each value is that of the lowest electronic state found with the nuclei at rest. A real collision can be too fast to stay in that state, and can eject electrons, and in a solid the neighbours change the last few eV.", "method": "All-electron calculations in PySCF, spin-unrestricted, with scalar relativity (spin-free X2C), Gaussian nuclei, density fitting and no spin–orbit coupling. The basis is Dyall's uncontracted all-electron triple-zeta one, to which we added even-tempered diffuse functions, and d and f functions in its gaps. It has no counterpoise correction. Of the functionals, r²SCAN is the main one, and only ωB97M-V has a term for dispersion.", "search": "At each distance r²SCAN searched the spins and the numbers of filled σ, π, δ and φ orbitals, in the like double-zeta basis, with real orbitals and the symmetry C2v. It moved one electron at a time, tried the neighbouring distances' configurations and orbitals, and tried opposite spins on the two atoms. The other methods ranked up to twelve of its configurations within 2 eV of its lowest, in that basis. Its own lowest few and each of theirs were then run in the triple-zeta basis, where each method gives its lowest. They all start from r²SCAN's orbitals, so they can miss a state that it puts higher or lacks, as where Hartree–Fock would part the two spins further, or slide into another of the same symmetry. No solution's stability was tested, so one may be a saddle point, and too high. For each free atom, up to eight within 2 eV were run in every method. A d-block atom was also run from every high-spin filling of its s and d orbitals, and of their hybrids. Under about 100 eV, Hartree–Fock then made a like search of its own for the pair, and gives the lower of its two results. MP2 and CCSD(T) weren't run on that search's states.", "correlated_methods": "CCSD(T) is unrestricted MP2 in the triple-zeta basis, plus the difference between CCSD(T) and MP2 in the double-zeta one, without its highest empty orbitals. For the pair it's the lowest over the configurations that are lowest in r²SCAN, ωB97M-V or MP2. A run with an amplitude over 0.6 has broken down, and isn't counted, for the pair or for an atom. CCSD(T) also needs the same Hartree–Fock determinant in both bases. So under 100 eV it isn't given where a jump in the difference between their MP2 correlation energies suggests otherwise, as at about 0.2% of points. MP2 and CCSD(T) correlate the outer 33 of the 79 electrons, and are given only at distances where a gap still lies between those and the rest. In MP2 tests of four heavy pairs that freeze shallow shells, that raised the repulsion by up to 4% at 20 to 110 eV, and by up to 16% at a few eV.", "formulas": "ZBL, Kr–C and Molière aren't calculations of this pair. They're the general screened Coulomb formulas that simulators of sputtering and implantation use, with the last two on Firsov's screening length, as in SDTrimSP's manual (Mutzke et al., report IPP 2019-02).", "numerical_checks": "A sample of 89 pairs was searched again, about twice as widely. Atoms with open d shells are the hardest to search, and there is one such atom in 39 of those pairs, and two in 14. Of the sample's 1845 distances, the second search was over 0.05 eV lower at 5 (at worst by 0.08 eV, for Mg–La at 2.2 Å, or 4% of its energy of 2.11 eV), and the first at 4 (at worst by 0.12 eV, for Br–Zr at 2 Å, or 7.1% of its energy of -1.67 eV). At 24 test geometries of 12 pairs, a much finer grid, exact integrals on the same density, and dropping fewer nearly dependent functions each moved r²SCAN's repulsion by at most 0.004 eV, and at most 0.7%.", "lab_check": "This sort of pair hasn't been checked against measurements, which we have only for pairs of noble gases. Pairs of noble gases missed our check against 26 curves of 14 pairs, which were fitted to the scattering of fast beams between 1954 and 1974, and mostly come from one review (Leonas, Sov. Phys. Usp. 15, 266 (1973)). At the middles of those curves, from 0.4 to 78 eV, r²SCAN's closest approach is off by a mean 5.4% (the mark was 5%, the signed mean is +3.7% and the worst 13%), CCSD(T)'s by 5.4% and the ZBL formula's by 9.7%. In its changes between pairs, of a mean 0.61 Å, r²SCAN is off by 21% (the mark was a third), with the right sign in 219 of the 222 over 0.1 Å.", "doubts": ["All the methods lack spin–orbit coupling, which is strong in Os. In rough tests of six pairs with W, Pt, Pb or Bi (smeared r²SCAN without spin, in the double-zeta basis), it raised the repulsion by 8 to 48% at 2 to 5 eV, and moved it by up to 5% near 35 eV, and by at most 0.6% over 200 eV. So the last few eV are probably too low, and the free atom's spin needn't be the real one's."], "free_atoms_in_r²SCAN": {"Li": {"spin": 1, "highest_filled_level_eV": -3.26}, "Os": {"spin": 4, "highest_filled_level_eV": -5.02}}, "energies_eV": [{"distance_Å": 0.125, "r²SCAN": 9476.8, "LDA": 9472.8, "PBE0": 9475.0, "ωB97M-V": 9475.8, "Hartree–Fock": 9476.5, "MP2": 9473.2, "CCSD(T)": 9473.8, "ZBL": 10449.5, "Kr–C": 9805.8, "Molière": 9398.6}, {"distance_Å": 0.15, "r²SCAN": 6742.0, "LDA": 6738.6, "PBE0": 6740.5, "ωB97M-V": 6741.1, "Hartree–Fock": 6741.4, "MP2": 6738.2, "CCSD(T)": 6738.8, "ZBL": 7549.6, "Kr–C": 7034.7, "Molière": 6759.4}, {"distance_Å": 0.2, "r²SCAN": 3719.7, "LDA": 3717.6, "PBE0": 3718.8, "ωB97M-V": 3719.2, "Hartree–Fock": 3719.0, "MP2": 3715.5, "CCSD(T)": 3716.1, "ZBL": 4332.4, "Kr–C": 4008.7, "Molière": 3895.4}, {"distance_Å": 0.25, "r²SCAN": 2261.3, "LDA": 2259.2, "PBE0": 2260.8, "ωB97M-V": 2261.3, "Hartree–Fock": 2261.5, "MP2": 2257.6, "CCSD(T)": 2258.3, "ZBL": 2700.4, "Kr–C": 2493.4, "Molière": 2476.9}, {"distance_Å": 0.3, "r²SCAN": 1479.2, "LDA": 1476.7, "PBE0": 1479.1, "ωB97M-V": 1479.7, "Hartree–Fock": 1481.1, "MP2": 1476.3, "CCSD(T)": 1477.1, "ZBL": 1779.5, "Kr–C": 1641.2, "Molière": 1682.1}, {"distance_Å": 0.35, "r²SCAN": 1011.7, "LDA": 1009.0, "PBE0": 1011.8, "ωB97M-V": 1012.4, "Hartree–Fock": 1015.0, "MP2": 1009.4, "CCSD(T)": 1010.4, "ZBL": 1221.9, "Kr–C": 1124.5, "Molière": 1195.8}, {"distance_Å": 0.4, "r²SCAN": 710.1, "LDA": 707.4, "PBE0": 710.3, "ωB97M-V": 710.8, "Hartree–Fock": 713.9, "MP2": 707.9, "CCSD(T)": 709.2, "ZBL": 866.4, "Kr–C": 794.3, "Molière": 878.2}, {"distance_Å": 0.45, "r²SCAN": 508.1, "LDA": 505.6, "PBE0": 508.4, "ωB97M-V": 508.7, "Hartree–Fock": 512.0, "MP2": 506.0, "CCSD(T)": 507.3, "ZBL": 630.5, "Kr–C": 574.9, "Molière": 660.4}, {"distance_Å": 0.5, "r²SCAN": 370.2, "LDA": 367.8, "PBE0": 370.5, "ωB97M-V": 370.8, "Hartree–Fock": 374.1, "MP2": 368.4, "CCSD(T)": 369.6, "ZBL": 468.7, "Kr–C": 424.6, "Molière": 505.4}, {"distance_Å": 0.6, "r²SCAN": 206.8, "LDA": 204.4, "PBE0": 207.0, "ωB97M-V": 207.3, "Hartree–Fock": 210.5, "MP2": 205.4, "CCSD(T)": 206.3, "ZBL": 272.6, "Kr–C": 243.1, "Molière": 307.2}, {"distance_Å": 0.7, "r²SCAN": 121.4, "LDA": 119.0, "PBE0": 121.5, "ωB97M-V": 121.8, "Hartree–Fock": 125.1, "MP2": 120.5, "CCSD(T)": 121.3, "ZBL": 166.9, "Kr–C": 146.5, "Molière": 193.2}, {"distance_Å": 0.8, "r²SCAN": 72.98, "LDA": 70.73, "PBE0": 73.08, "ωB97M-V": 73.34, "Hartree–Fock": 76.6, "MP2": 72.45, "CCSD(T)": 73.06, "ZBL": 106.2, "Kr–C": 91.81, "Molière": 124.3}, {"distance_Å": 0.9, "r²SCAN": 44.26, "LDA": 42.15, "PBE0": 44.31, "ωB97M-V": 44.55, "Hartree–Fock": 47.67, "MP2": 43.89, "CCSD(T)": 44.4, "ZBL": 69.63, "Kr–C": 59.25, "Molière": 81.28}, {"distance_Å": 1.0, "r²SCAN": 27.03, "LDA": 25.08, "PBE0": 27.06, "ωB97M-V": 27.25, "Hartree–Fock": 30.25, "MP2": 26.73, "CCSD(T)": 27.17, "ZBL": 46.74, "Kr–C": 39.12, "Molière": 53.85}, {"distance_Å": 1.1, "r²SCAN": 16.75, "LDA": 14.95, "PBE0": 16.78, "ωB97M-V": 16.92, "Hartree–Fock": 19.83, "MP2": 16.52, "CCSD(T)": 16.89, "ZBL": 32.01, "Kr–C": 26.29, "Molière": 36.04}, {"distance_Å": 1.2, "r²SCAN": 10.69, "LDA": 9.024, "PBE0": 10.72, "ωB97M-V": 10.82, "Hartree–Fock": 13.31, "MP2": 10.51, "CCSD(T)": 10.82, "ZBL": 22.3, "Kr–C": 17.91, "Molière": 24.33}, {"distance_Å": 1.3, "r²SCAN": 6.908, "LDA": 5.474, "PBE0": 6.904, "ωB97M-V": 6.99, "Hartree–Fock": 9.027, "MP2": 7.015, "CCSD(T)": 7.017, "ZBL": 15.78, "Kr–C": 12.34, "Molière": 16.54}, {"distance_Å": 1.4, "r²SCAN": 4.176, "LDA": 2.915, "PBE0": 4.219, "ωB97M-V": 4.304, "Hartree–Fock": 6.263, "MP2": 4.366, "CCSD(T)": 4.311, "ZBL": 11.32, "Kr–C": 8.572, "Molière": 11.31}, {"distance_Å": 1.5, "r²SCAN": 2.322, "LDA": 1.247, "PBE0": 2.422, "ωB97M-V": 2.51, "Hartree–Fock": 4.407, "MP2": 2.58, "CCSD(T)": 2.489, "ZBL": 8.228, "Kr–C": 5.998, "Molière": 7.77}, {"distance_Å": 1.6, "r²SCAN": 0.989, "LDA": 0.098, "PBE0": 1.146, "ωB97M-V": 1.245, "Hartree–Fock": 3.102, "MP2": 1.311, "CCSD(T)": 1.196, "ZBL": 6.052, "Kr–C": 4.221, "Molière": 5.364}, {"distance_Å": 1.8, "r²SCAN": -0.725, "LDA": -1.394, "PBE0": -0.501, "ωB97M-V": -0.355, "Hartree–Fock": 1.444, "MP2": -0.283, "CCSD(T)": -0.445, "ZBL": 3.381, "Kr–C": 2.12, "Molière": 2.585}, {"distance_Å": 2.0, "r²SCAN": -1.589, "LDA": -2.154, "PBE0": -1.347, "ωB97M-V": -1.17, "Hartree–Fock": 0.546, "MP2": -1.062, "CCSD(T)": -1.267, "ZBL": 1.962, "Kr–C": 1.08, "Molière": 1.261}], "closest_approach": {"about": "The turning point of a head-on collision with that energy in the centre-of-mass frame, by interpolating each method's energies.", "values": [{"energy_eV": 1, "distance_Å": {"r²SCAN": 1.599, "LDA": 1.519, "PBE0": 1.614, "ωB97M-V": 1.623, "Hartree–Fock": 1.881, "MP2": 1.63, "CCSD(T)": 1.618, "ZBL": 2.265, "Kr–C": 2.023, "Molière": 2.065}, "formulas'_errors_in_%_of_r²SCAN's_distance": {"ZBL": 41.7, "Kr–C": 26.5, "Molière": 29.2}, "of_the_methods_but_Hartree–Fock": {"spread_in_%_of_r²SCAN's_distance": 7.0, "against_ZBL": "all stop the atoms closer together"}}, {"energy_eV": 3, "distance_Å": {"r²SCAN": 1.459, "LDA": 1.396, "PBE0": 1.464, "ωB97M-V": 1.469, "Hartree–Fock": 1.609, "MP2": 1.473, "CCSD(T)": 1.468, "ZBL": 1.843, "Kr–C": 1.699, "Molière": 1.759}, "formulas'_errors_in_%_of_r²SCAN's_distance": {"ZBL": 26.3, "Kr–C": 16.4, "Molière": 20.5}, "of_the_methods_but_Hartree–Fock": {"spread_in_%_of_r²SCAN's_distance": 5.3, "against_ZBL": "all stop the atoms closer together"}}, {"energy_eV": 10, "distance_Å": {"r²SCAN": 1.215, "LDA": 1.179, "PBE0": 1.216, "ωB97M-V": 1.218, "Hartree–Fock": 1.273, "MP2": 1.212, "CCSD(T)": 1.218, "ZBL": 1.438, "Kr–C": 1.357, "Molière": 1.433}, "formulas'_errors_in_%_of_r²SCAN's_distance": {"ZBL": 18.4, "Kr–C": 11.7, "Molière": 17.9}, "of_the_methods_but_Hartree–Fock": {"spread_in_%_of_r²SCAN's_distance": 3.2, "against_ZBL": "all stop the atoms closer together"}}, {"energy_eV": 30, "distance_Å": {"r²SCAN": 0.979, "LDA": 0.965, "PBE0": 0.979, "ωB97M-V": 0.98, "Hartree–Fock": 1.002, "MP2": 0.976, "CCSD(T)": 0.98, "ZBL": 1.118, "Kr–C": 1.066, "Molière": 1.146}, "formulas'_errors_in_%_of_r²SCAN's_distance": {"ZBL": 14.2, "Kr–C": 9.0, "Molière": 17.2}, "of_the_methods_but_Hartree–Fock": {"spread_in_%_of_r²SCAN's_distance": 1.5, "against_ZBL": "all stop the atoms closer together"}}, {"energy_eV": 100, "distance_Å": {"r²SCAN": 0.738, "LDA": 0.733, "PBE0": 0.738, "ωB97M-V": 0.738, "Hartree–Fock": 0.745, "MP2": 0.736, "CCSD(T)": 0.738, "ZBL": 0.814, "Kr–C": 0.781, "Molière": 0.851}, "formulas'_errors_in_%_of_r²SCAN's_distance": {"ZBL": 10.3, "Kr–C": 5.9, "Molière": 15.3}, "of_the_methods_but_Hartree–Fock": {"spread_in_%_of_r²SCAN's_distance": 0.7, "against_ZBL": "all stop the atoms closer together"}}, {"energy_eV": 300, "distance_Å": {"r²SCAN": 0.535, "LDA": 0.534, "PBE0": 0.535, "ωB97M-V": 0.535, "Hartree–Fock": 0.537, "MP2": 0.534, "CCSD(T)": 0.535, "ZBL": 0.582, "Kr–C": 0.561, "Molière": 0.605}, "formulas'_errors_in_%_of_r²SCAN's_distance": {"ZBL": 8.7, "Kr–C": 4.9, "Molière": 13.1}, "of_the_methods_but_Hartree–Fock": {"spread_in_%_of_r²SCAN's_distance": 0.3, "against_ZBL": "all stop the atoms closer together"}}, {"energy_eV": 1000, "distance_Å": {"r²SCAN": 0.3516, "LDA": 0.3512, "PBE0": 0.3516, "ωB97M-V": 0.3517, "Hartree–Fock": 0.3521, "MP2": 0.3513, "CCSD(T)": 0.3514, "ZBL": 0.3786, "Kr–C": 0.3664, "Molière": 0.3784}, "formulas'_errors_in_%_of_r²SCAN's_distance": {"ZBL": 7.7, "Kr–C": 4.2, "Molière": 7.6}, "of_the_methods_but_Hartree–Fock": {"spread_in_%_of_r²SCAN's_distance": 0.1, "against_ZBL": "all stop the atoms closer together"}}, {"energy_eV": 3000, "distance_Å": {"r²SCAN": 0.2206, "LDA": 0.2205, "PBE0": 0.2206, "ωB97M-V": 0.2206, "Hartree–Fock": 0.2206, "MP2": 0.2205, "CCSD(T)": 0.2205, "ZBL": 0.2383, "Kr–C": 0.2297, "Molière": 0.2278}, "formulas'_errors_in_%_of_r²SCAN's_distance": {"ZBL": 8.0, "Kr–C": 4.1, "Molière": 3.2}, "of_the_methods_but_Hartree–Fock": {"spread_in_%_of_r²SCAN's_distance": 0.1, "against_ZBL": "all stop the atoms closer together"}}]}, "momentum_transfer_cross_section": {"about": "The classical scattering integral of 1 − cos θ over the impact area, at that energy in the centre-of-mass frame, by our own quadrature. A calculated curve counts only where it's positive, so the pair's attraction is left out. The nuclear stopping is the energy that the moving atom loses to one at rest, integrated over the impact area, and so is that area times half its loss in a head-on collision. It's for the elements' mean masses, and leaves out electronic stopping.", "values": [{"energy_eV": 100, "area_Å²": {"r²SCAN": 2.06, "LDA": 2.03, "PBE0": 2.07, "ωB97M-V": 2.07, "MP2": 2.05, "CCSD(T)": 2.07, "ZBL": 2.55, "Kr–C": 2.35, "Molière": 2.77}, "formulas'_errors_in_%_of_r²SCAN's_area": {"ZBL": 23.6, "Kr–C": 13.7, "Molière": 34.1}, "nuclear_stopping": {"Li on Os": {"energy_in_the_laboratory_eV": 104, "eV_Å²": {"r²SCAN": 14.5, "ZBL": 18.0}}, "Os on Li": {"energy_in_the_laboratory_eV": 2841, "eV_Å²": {"r²SCAN": 398.0, "ZBL": 493.0}}}}, {"energy_eV": 300, "area_Å²": {"r²SCAN": 1.14, "LDA": 1.13, "PBE0": 1.14, "ωB97M-V": 1.14, "MP2": 1.14, "CCSD(T)": 1.14, "ZBL": 1.36, "Kr–C": 1.26, "Molière": 1.49}, "formulas'_errors_in_%_of_r²SCAN's_area": {"ZBL": 19.1, "Kr–C": 10.4, "Molière": 30.5}, "nuclear_stopping": {"Li on Os": {"energy_in_the_laboratory_eV": 311, "eV_Å²": {"r²SCAN": 24.1, "ZBL": 28.7}}, "Os on Li": {"energy_in_the_laboratory_eV": 8523, "eV_Å²": {"r²SCAN": 660.0, "ZBL": 786.0}}}}, {"energy_eV": 1000, "area_Å²": {"r²SCAN": 0.523, "LDA": 0.522, "PBE0": 0.523, "ωB97M-V": 0.524, "MP2": 0.522, "CCSD(T)": 0.523, "ZBL": 0.608, "Kr–C": 0.569, "Molière": 0.635}, "formulas'_errors_in_%_of_r²SCAN's_area": {"ZBL": 16.2, "Kr–C": 8.7, "Molière": 21.3}, "nuclear_stopping": {"Li on Os": {"energy_in_the_laboratory_eV": 1036, "eV_Å²": {"r²SCAN": 36.8, "ZBL": 42.8}}, "Os on Li": {"energy_in_the_laboratory_eV": 28411, "eV_Å²": {"r²SCAN": 1010.0, "ZBL": 1170.0}}}}, {"energy_eV": 3000, "area_Å²": {"r²SCAN": 0.222, "LDA": 0.222, "PBE0": 0.222, "ωB97M-V": 0.222, "MP2": 0.222, "CCSD(T)": 0.222, "ZBL": 0.259, "Kr–C": 0.242, "Molière": 0.248}, "formulas'_errors_in_%_of_r²SCAN's_area": {"ZBL": 16.5, "Kr–C": 8.8, "Molière": 11.7}, "nuclear_stopping": {"Li on Os": {"energy_in_the_laboratory_eV": 3109, "eV_Å²": {"r²SCAN": 46.9, "ZBL": 54.7}}, "Os on Li": {"energy_in_the_laboratory_eV": 85232, "eV_Å²": {"r²SCAN": 1290.0, "ZBL": 1500.0}}}}]}, "electronic_states": {"about": "In r²SCAN. The screening is the energy as a share of the bare nuclei's repulsion. The spin is the excess of electrons with one spin over those with the other, or 2S. Where S² is well over S(S + 1), the determinant mixes several spin states, and its spin needn't be the true ground state's. Other methods' spins are given where their lowest configuration's differs. A dipole is positive if the second atom's end is. The next configuration's energy is over the lowest's, and is given only where one that was run lies within 1 eV. It has to differ in its numbers of σ, π, δ or φ electrons, or of doubly filled orbitals.", "values": [{"distance_Å": 0.125, "screening": 0.361, "electrons": "27 σ, 32 π, 16 δ, 4 φ", "spin": 1, "S²": 0.75, "highest_filled_level_eV": -6.07, "dipole_D": 0.22, "starts_tried": 7}, {"distance_Å": 0.15, "screening": 0.308, "electrons": "27 σ, 32 π, 16 δ, 4 φ", "spin": 1, "S²": 0.75, "highest_filled_level_eV": -5.87, "dipole_D": 0.26, "starts_tried": 8}, {"distance_Å": 0.2, "screening": 0.227, "electrons": "27 σ, 32 π, 16 δ, 4 φ", "spin": 1, "S²": 0.75, "highest_filled_level_eV": -5.58, "dipole_D": 0.34, "next_configuration_eV": 0.7, "starts_tried": 8}, {"distance_Å": 0.25, "screening": 0.172, "electrons": "27 σ, 32 π, 16 δ, 4 φ", "spin": 1, "S²": 0.75, "highest_filled_level_eV": -5.36, "dipole_D": 0.4, "next_configuration_eV": 0.35, "starts_tried": 8}, {"distance_Å": 0.3, "screening": 0.135, "electrons": "28 σ, 32 π, 15 δ, 4 φ", "spin": 1, "S²": 0.75, "highest_filled_level_eV": -6.47, "dipole_D": 0.88, "next_configuration_eV": 0.14, "starts_tried": 9}, {"distance_Å": 0.35, "screening": 0.108, "electrons": "28 σ, 32 π, 15 δ, 4 φ", "spin": 1, "S²": 0.75, "highest_filled_level_eV": -6.59, "dipole_D": 1.08, "next_configuration_eV": 0.76, "starts_tried": 7}, {"distance_Å": 0.4, "screening": 0.0865, "electrons": "28 σ, 32 π, 15 δ, 4 φ", "spin": 1, "S²": 0.75, "highest_filled_level_eV": -6.36, "dipole_D": 1.25, "starts_tried": 7}, {"distance_Å": 0.45, "screening": 0.0696, "electrons": "28 σ, 32 π, 15 δ, 4 φ", "spin": 1, "S²": 0.75, "highest_filled_level_eV": -5.9, "dipole_D": 1.42, "starts_tried": 7}, {"distance_Å": 0.5, "screening": 0.0564, "electrons": "28 σ, 32 π, 15 δ, 4 φ", "spin": 1, "S²": 0.75, "highest_filled_level_eV": -5.54, "dipole_D": 1.58, "starts_tried": 7}, {"distance_Å": 0.6, "screening": 0.0378, "electrons": "28 σ, 32 π, 15 δ, 4 φ", "spin": 1, "S²": 0.75, "highest_filled_level_eV": -5.07, "dipole_D": 1.86, "starts_tried": 10}, {"distance_Å": 0.7, "screening": 0.0259, "electrons": "28 σ, 32 π, 15 δ, 4 φ", "spin": 1, "S²": 0.75, "highest_filled_level_eV": -4.81, "dipole_D": 1.98, "starts_tried": 11}, {"distance_Å": 0.8, "screening": 0.0178, "electrons": "28 σ, 32 π, 15 δ, 4 φ", "spin": 1, "S²": 0.76, "highest_filled_level_eV": -4.68, "dipole_D": 1.88, "starts_tried": 16}, {"distance_Å": 0.9, "screening": 0.0121, "electrons": "28 σ, 32 π, 15 δ, 4 φ", "spin": 1, "S²": 0.76, "highest_filled_level_eV": -4.58, "dipole_D": 1.63, "starts_tried": 14}, {"distance_Å": 1.0, "screening": 0.00823, "electrons": "28 σ, 32 π, 15 δ, 4 φ", "spin": 1, "S²": 0.76, "highest_filled_level_eV": -4.5, "dipole_D": 1.28, "starts_tried": 14}, {"distance_Å": 1.1, "screening": 0.00561, "electrons": "28 σ, 32 π, 15 δ, 4 φ", "spin": 1, "S²": 0.76, "highest_filled_level_eV": -4.41, "dipole_D": 0.86, "starts_tried": 14}, {"distance_Å": 1.2, "screening": 0.00391, "electrons": "28 σ, 32 π, 15 δ, 4 φ", "spin": 1, "S²": 0.77, "highest_filled_level_eV": -4.33, "dipole_D": 0.38, "spin_in_other_methods": {"Hartree–Fock": 3}, "next_configuration_eV": 0.45, "starts_tried": 17}, {"distance_Å": 1.3, "screening": 0.00274, "electrons": "29 σ, 32 π, 14 δ, 4 φ", "spin": 3, "S²": 3.83, "highest_filled_level_eV": -4.89, "dipole_D": -2.2, "next_configuration_eV": 0.22, "starts_tried": 19}, {"distance_Å": 1.4, "screening": 0.00178, "electrons": "29 σ, 32 π, 14 δ, 4 φ", "spin": 3, "S²": 3.83, "highest_filled_level_eV": -5.11, "dipole_D": -2.27, "next_configuration_eV": 0.81, "starts_tried": 20}, {"distance_Å": 1.5, "screening": 0.00106, "electrons": "29 σ, 32 π, 14 δ, 4 φ", "spin": 3, "S²": 3.82, "highest_filled_level_eV": -4.95, "dipole_D": -2.51, "starts_tried": 21}, {"distance_Å": 1.6, "screening": 0.000482, "electrons": "29 σ, 32 π, 14 δ, 4 φ", "spin": 3, "S²": 3.81, "highest_filled_level_eV": -4.87, "dipole_D": -2.8, "next_configuration_eV": 0.9, "starts_tried": 16}, {"distance_Å": 1.8, "screening": -0.000397, "electrons": "29 σ, 32 π, 14 δ, 4 φ", "spin": 3, "S²": 3.8, "highest_filled_level_eV": -4.69, "dipole_D": -3.25, "next_configuration_eV": 0.55, "starts_tried": 16}, {"distance_Å": 2.0, "screening": -0.000968, "electrons": "29 σ, 32 π, 14 δ, 4 φ", "spin": 3, "S²": 3.8, "highest_filled_level_eV": -4.14, "dipole_D": -3.64, "next_configuration_eV": 0.35, "starts_tried": 21}]}, "convergence_with_the_basis": [{"distance_Å": 0.2, "r²SCAN_eV": {"double_zeta": 3733.0, "triple_zeta": 3719.7, "quadruple_zeta": 3716.4}, "triple_over_quadruple_in_%": 0.1}, {"distance_Å": 0.5, "r²SCAN_eV": {"double_zeta": 372.4, "triple_zeta": 370.2, "quadruple_zeta": 369.9}, "triple_over_quadruple_in_%": 0.1}, {"distance_Å": 1.0, "r²SCAN_eV": {"double_zeta": 27.44, "triple_zeta": 27.03, "quadruple_zeta": 26.95}, "triple_over_quadruple_in_%": 0.3}, {"distance_Å": 1.5, "r²SCAN_eV": {"double_zeta": 2.338, "triple_zeta": 2.322, "quadruple_zeta": 2.313}, "triple_over_quadruple_in_%": 0.4}], "against_VASP": {"about": "How close VASP's PAW files can come. These are other runs than those above: r²SCAN without spin and with Fermi smearing of 0.3 eV, for the pair and its atoms, so that both codes treat spin and occupations alike. The values are free energies. VASP had its PBE-made files, a cubic box of 11 Å and the stated cutoff. Its error is against PySCF with all electrons, and includes those of its frozen cores, its overlapping spheres, its cutoff and its box, and that of PySCF's basis. The box's reached 3.5% in tests with Cs, at 3 eV. VASP's error is given as a percentage only where the all-electron repulsion is over 3 eV. A null is a run that didn't converge or finish, as VASP's may not where its spheres overlap far.", "values": [{"distance_Å": 0.7, "all_electrons_eV": 119.8, "VASP_eV": {"Li and Os at 400 eV": 27.26, "Li_sv and Os_pv at 500 eV": 71.59, "Li_AE_GW and Os_sv_GW at 900 eV": 140.9}, "error_in_%": {"Li and Os at 400 eV": -77.2, "Li_sv and Os_pv at 500 eV": -40.2, "Li_AE_GW and Os_sv_GW at 900 eV": 17.7}}, {"distance_Å": 0.8, "all_electrons_eV": 71.37, "VASP_eV": {"Li and Os at 400 eV": 16.12, "Li_sv and Os_pv at 500 eV": 33.17, "Li_AE_GW and Os_sv_GW at 900 eV": 82.08}, "error_in_%": {"Li and Os at 400 eV": -77.4, "Li_sv and Os_pv at 500 eV": -53.5, "Li_AE_GW and Os_sv_GW at 900 eV": 15.0}}, {"distance_Å": 0.9, "all_electrons_eV": 42.65, "VASP_eV": {"Li and Os at 400 eV": 9.942, "Li_sv and Os_pv at 500 eV": 16.88, "Li_AE_GW and Os_sv_GW at 900 eV": 47.14}, "error_in_%": {"Li and Os at 400 eV": -76.7, "Li_sv and Os_pv at 500 eV": -60.4, "Li_AE_GW and Os_sv_GW at 900 eV": 10.5}}, {"distance_Å": 1.0, "all_electrons_eV": 25.42, "VASP_eV": {"Li and Os at 400 eV": 6.646, "Li_sv and Os_pv at 500 eV": 9.397, "Li_AE_GW and Os_sv_GW at 900 eV": 26.82}, "error_in_%": {"Li and Os at 400 eV": -73.9, "Li_sv and Os_pv at 500 eV": -63.0, "Li_AE_GW and Os_sv_GW at 900 eV": 5.5}}, {"distance_Å": 1.1, "all_electrons_eV": 15.14, "VASP_eV": {"Li and Os at 400 eV": 4.823, "Li_sv and Os_pv at 500 eV": 7.732, "Li_AE_GW and Os_sv_GW at 900 eV": 15.42}, "error_in_%": {"Li and Os at 400 eV": -68.1, "Li_sv and Os_pv at 500 eV": -48.9, "Li_AE_GW and Os_sv_GW at 900 eV": 1.8}}, {"distance_Å": 1.2, "all_electrons_eV": 9.054, "VASP_eV": {"Li and Os at 400 eV": 3.638, "Li_sv and Os_pv at 500 eV": 7.891, "Li_AE_GW and Os_sv_GW at 900 eV": 9.158}, "error_in_%": {"Li and Os at 400 eV": -59.8, "Li_sv and Os_pv at 500 eV": -12.8, "Li_AE_GW and Os_sv_GW at 900 eV": 1.1}}, {"distance_Å": 1.3, "all_electrons_eV": 5.426, "VASP_eV": {"Li and Os at 400 eV": 2.692, "Li_sv and Os_pv at 500 eV": 5.793, "Li_AE_GW and Os_sv_GW at 900 eV": 5.586}, "error_in_%": {"Li and Os at 400 eV": -50.4, "Li_sv and Os_pv at 500 eV": 6.8, "Li_AE_GW and Os_sv_GW at 900 eV": 2.9}}, {"distance_Å": 1.4, "all_electrons_eV": 3.172, "VASP_eV": {"Li and Os at 400 eV": 1.835, "Li_sv and Os_pv at 500 eV": 3.625, "Li_AE_GW and Os_sv_GW at 900 eV": 3.336}, "error_in_%": {"Li and Os at 400 eV": -42.1, "Li_sv and Os_pv at 500 eV": 14.3, "Li_AE_GW and Os_sv_GW at 900 eV": 5.1}}, {"distance_Å": 1.5, "all_electrons_eV": 1.648, "VASP_eV": {"Li and Os at 400 eV": 1.01, "Li_sv and Os_pv at 500 eV": 1.977, "Li_AE_GW and Os_sv_GW at 900 eV": 1.759}}, {"distance_Å": 1.6, "all_electrons_eV": 0.507, "VASP_eV": {"Li and Os at 400 eV": 0.204, "Li_sv and Os_pv at 500 eV": 0.707, "Li_AE_GW and Os_sv_GW at 900 eV": 0.567}}, {"distance_Å": 1.8, "all_electrons_eV": -1.112, "VASP_eV": {"Li and Os at 400 eV": -1.184, "Li_sv and Os_pv at 500 eV": -1.059, "Li_AE_GW and Os_sv_GW at 900 eV": -1.099}}]}, "run_times": ["a free atom's levels in PySCF, in r²SCAN and then Hartree–Fock, to choose its frozen core, 2 runs (1 atoms): 3 to 20 s each on 16 vCPUs (AMD EPYC).", "all-electron runs of a free atom in PySCF: a search of its configurations in r²SCAN, and then LDA, PBE0, ωB97M-V, Hartree–Fock, MP2 and CCSD(T), 2 runs (1 atoms): 7 to 469 s each on 16 vCPUs (AMD EPYC, Intel Xeon).", "all-electron runs of the pair at each distance in PySCF: a search of its configurations in r²SCAN, and then LDA, PBE0, ωB97M-V, Hartree–Fock, MP2 and CCSD(T) (2 atoms): 2,522 s on 32 vCPUs (AMD EPYC).", "a search of the pair's configurations, in all-electron Hartree–Fock in PySCF (2 atoms): 1,474 s on 16 vCPUs (Intel Xeon).", "all-electron runs of a free atom in PySCF, from each high-spin filling of its s and d orbitals: r²SCAN, LDA, PBE0, ωB97M-V, Hartree–Fock, MP2 and CCSD(T) (1 atoms): 828 s on 16 vCPUs (AMD EPYC).", "all-electron r²SCAN single points without spin in PySCF, of the pair and its atoms (2 atoms): 121 s on 16 vCPUs (AMD EPYC)."]}